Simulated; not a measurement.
{"property": "formation energy and charge levels of a defect in a 2D semiconductor or insulator", "host": "monolayer WSe₂ (2H)", "formula": "WSe2", "defect": "O on a site of Se beside O on a site of Se in the same plane of atoms", "symbol": "O_Se–O_Se", "series": ["Atoms on a site of Se, beside another of the same in the same plane of atoms, in monolayer WSe₂, with what is put in changing", "Monolayers with O on the site of an anion beside O on the site of an anion in the same plane of atoms, with the host changing"], "method": "Plane-wave PAW DFT in our DFT code, on a free-standing monolayer that repeats only in its plane, with no symmetry and no vibrations. r²SCAN+rVV10 made 63 rough relaxations in a cell of 48 sites at one k-point, from different sites, remade bonds, random moves and net spins, and from the lowest neutral shapes among 120 relaxations in the learned potential PET-MAD and in another. r²SCAN+rVV10 relaxed the lowest few at each charge in the main cell of 108 sites at Γ, and HSE06, which has no dispersion here, relaxed the lowest few of those, and each charge's shape at the next. r²SCAN+rVV10 also tried HSE06's lowest. rev-vdW-DF2 relaxed only r²SCAN+rVV10's lowest, or failing that HSE06's. Each of these three functionals has its own lattice, which is held. Forces were brought under 0.025 eV/Å. The charges from −2 to +2 were tried. The screened hybrid is a single point on HSE06's structure. It is r²SCAN with a share of exact exchange that follows the sheet's calculated screening, from 6% at short range to 100% at long range. Spin–orbit coupling is only in the values that name it, which are single points with any moment along the normal. Each listed charge's lowest state in the main cell was tested by our DFT code's search for lower electronic states. A charged cell is corrected to a lone defect by our own form of the dielectric-slab correction (after Komsa and others, Phys. Rev. X 4, 031044), with r²SCAN+rVV10's static polarisabilities and the far atoms' potentials. VASP 6.6.1 repeated r²SCAN+rVV10's structures as single points.", "lab_check_and_known_error": "This kind missed its lab check for levels, sites and ionisation energies, and passed it for the type of doping. The levels were measured by tunnelling in Mo and W dichalcogenides on substrates, while these sheets are free, and are themselves uncertain by 0.1 to 0.35 eV. With spin–orbit shifts added, HSE06's one-electron levels missed 21 measured depths by 0.30 eV on average (14% of the gap, against a mark of 10%), mostly by being shallower, and ordered 87% of clearly different pairs rightly. Its charge transition levels missed 12 by 0.29 eV (15%), the screened hybrid's by 0.27 (14%), and both ordered only 55% rightly. HSE06 had the measured type of doping in 24 of 26 cases, and the site, shape or spin in 10 of 14, some of them measured on thicker crystals, and two hosts' ionisation energies missed by 3% on average. Before doubtful measurements were set aside those were 25 of 29, 10 of 15 and, for three hosts, 6%. No formation energy was checked against a measurement. In r²SCAN+rVV10, and mostly in Mo and W dichalcogenides, a cell about twice as large moved formation energies and levels by 0.02 eV on average (under 1% of the mean energy or gap), though a shallow carrier's can move by 0.2. In that functional VASP repeated 49 formation energies to 0.02 eV on average (0.7% of their mean size), and 99 levels to under 0.01 eV (0.3% of the gap). In 59 cases from across this kind, a search with three times the starts found an HSE06 state that was over 0.1 eV lower (4% of a typical gap) at 10 of 195 charges, by up to 0.85 eV, though at none in a Mo or W dichalcogenide.", "definitions": "A defect counts as named while its guests stay near their sites and no other atom leaves its own by most of a bond. Other defects of the same atoms, such as swaps, weren't searched in full. Charge transition levels are thermodynamic, between the lowest shapes and spins found at each charge, and include the weakly screened energy of charging a sheet in vacuum. Of the band gaps, only the screened hybrid's and G₀W₀'s have that energy too, so a level just beyond another method's edge (a negative depth) can be inside a free sheet's gap. The screened hybrid's depths can be a few tenths of an eV too large, as its gap is mostly wider than G₀W₀'s and lacks spin–orbit coupling. A substrate or a dielectric would narrow the gap, and make donors and acceptors shallower. A carrier spreads over the cell if its mean weight on the outer half of the atoms is over 60% of that on all. A charge that is only such a carrier isn't counted, and a method that doesn't hold a charge has no value for its levels. A defect that is positive at mid-gap acts as a donor, and one that is negative as an acceptor, while a neutral one may still be a deep trap. There two charges are given where a level lies within 0.1 eV, and a neutral defect's spread carrier counts as given up. The screening length is 2π times the in-plane polarisability. One-electron levels are Kohn–Sham eigenvalues above that method's valence band, aligned by the far atoms with no charge correction. They're among the ten bands on either side of the last filled one, less those that spread over the cell. Without spin or spin–orbit coupling each holds two electrons. HSE06's solid reservoirs have r²SCAN+rVV10's cells, which are scaled to its own minimum unless they hold layers, chains or molecules. In a limit that is rich in one of the host's elements, the monolayer sets the other's, and no further compound is considered. A method in which the monolayer is unstable against its elements has no such limits. Heights count from the bent sheet, and nearest atoms are in Å from the defect's middle, with z along the normal. Moments are Hirshfeld's. A small v is a vacancy.", "notes": ["At the charge +2, r²SCAN+rVV10 didn't hold a further hole at the defect.", "At the charge +1, r²SCAN+rVV10 didn't hold a further hole at the defect.", "At the charge -1, HSE06 didn't hold a further electron at the defect.", "At the charge -2, r²SCAN+rVV10 didn't hold a further electron at the defect."], "host_values": {"lattice_constants_Å": {"HSE06": [3.287], "r²SCAN+rVV10": [3.299], "rev-vdW-DF2": [3.304]}, "bonds_in_HSE06_Å": {"W–Se": [2.52]}, "band_gap_eV": {"HSE06": 2.08, "screened hybrid": 2.58, "r²SCAN+rVV10": 1.7, "rev-vdW-DF2": 1.6, "r²SCAN+rVV10 with spin–orbit coupling": 1.41, "G₀W₀ from r²SCAN, on HSE06's structure": 2.35}, "valence_band_from_the_vacuum_eV": {"HSE06": -5.47, "screened hybrid": -5.77, "r²SCAN+rVV10": -5.34, "rev-vdW-DF2": -5.31, "r²SCAN+rVV10 with spin–orbit coupling": -5.09}, "static_screening_length_in_r²SCAN+rVV10_Å": 44.1, "formation_energy_eV_per_formula_unit": {"HSE06": -1.94, "r²SCAN+rVV10": -1.62, "rev-vdW-DF2": -1.48}}, "formation_energy_when_neutral_eV": {"from O₂ gas and solid Se (P3_121)": {"HSE06": -2.67, "r²SCAN+rVV10": -3.46, "rev-vdW-DF2": -3.62, "r²SCAN+rVV10 in VASP": -3.51}, "on the two limits": "They are lower bounds, since a guest's own compounds with the host's elements may form first, which can raise them by several eV.", "W-rich, with O from O₂ gas": {"HSE06": -4.61, "r²SCAN+rVV10": -5.08, "rev-vdW-DF2": -5.1}, "Se-rich, with O from O₂ gas": {"HSE06": -2.67, "r²SCAN+rVV10": -3.46, "rev-vdW-DF2": -3.62}}, "energy_to_part_it_into_its_two_neutral_defects_eV": {"HSE06": -0.06, "r²SCAN+rVV10": -0.06, "rev-vdW-DF2": -0.06}, "charge_with_the_Fermi_level_at_mid_gap": {"HSE06": "0", "screened hybrid": "0", "r²SCAN+rVV10": "0", "rev-vdW-DF2": "0"}, "charges_stable_within_the_gap": {"HSE06": [0], "screened hybrid": [0]}, "charge_transition_levels": [], "agreement_of_the_methods": "HSE06, r²SCAN+rVV10 and rev-vdW-DF2 agree on the sign of the formation energy from the elements, and span 0.95 eV, or 26% of the largest. HSE06, screened hybrid, r²SCAN+rVV10 and rev-vdW-DF2 agree on its charge at mid-gap.", "states": [{"charge": 0, "method": "HSE06", "net_spin_μB": 0, "structure": "One O lies 0.70 Å inwards and 0.08 Å sideways from a site of Se, with 3 W at 2.04 and 2.08 (×2) Å. One O lies 0.70 Å inwards and 0.09 Å sideways from a site of Se, with 3 W at 2.04 and 2.08 (×2) Å. The two sites are 3.29 Å apart, in one plane of atoms. The O and the other O are 3.12 Å apart.", "Bader_charges_e": ["O -1.17", "O -1.17"], "one_electron_levels_in_the_gap_eV": {"HSE06": [], "r²SCAN+rVV10 with spin–orbit coupling": []}, "nearest_atoms": ["O 0.78 -1.35 0.83", "O -0.78 1.35 0.83", "W 0.72 2.29 -0.19", "W 2.34 -0.52 -0.19", "W 0.81 -3.18 -0.15", "W -2.35 2.29 -0.15", "W -0.73 -0.42 -0.26", "Se -0.83 1.42 -1.98", "Se 0.81 -1.43 -1.99", "Se -2.28 -1.32 1.53", "Se 2.30 1.33 1.53", "Se 3.98 -1.39 1.56", "Se 0.78 4.14 1.56", "Se -3.98 1.42 1.58", "Se -0.76 -4.16 1.58", "Se -2.41 4.16 1.57", "Se 2.40 -4.17 1.57", "W -2.42 -3.28 -0.08", "W -4.05 -0.46 -0.08"]}], "run_times": ["r²SCAN+rVV10 single point in our DFT code (48 atoms): 18 s on 4 vCPUs (AMD EPYC).", "r²SCAN+rVV10 rough relaxations of the search, up to eight in turn, in our DFT code, 14 runs (48 atoms): 30 to 2,285 s each on 4 vCPUs (AMD EPYC, Intel Xeon).", "relaxations with a learned potential, and not DFT (48 atoms): 10 s on one shared H100.", "relaxations with the learned potential PET-MAD, and not DFT (48 atoms): 57 s on 16 vCPUs (Intel Xeon).", "r²SCAN+rVV10 single point in our DFT code, 3 runs (108 atoms): 47 to 92 s each on 16 vCPUs (AMD EPYC, Intel Xeon).", "r²SCAN+rVV10 relaxation in our DFT code, 6 runs (108 atoms): 88 to 588 s each on 16 vCPUs (AMD EPYC, Intel Xeon, Intel Xeon 6975P-C).", "HSE06 single point in our DFT code (108 atoms): 17 s on one H200.", "HSE06 relaxation in our DFT code (108 atoms): 316 s on 16 vCPUs (Intel Xeon).", "HSE06 relaxation in our DFT code (108 atoms): 31 s on one H100.", "HSE06 search for a lower electronic state in our DFT code, in which at least one calculation stopped for want of memory (108 atoms): 3,118 s on 16 vCPUs (Intel Xeon).", "HSE06 search for a lower electronic state in our DFT code (108 atoms): 2,583 s on 60 vCPUs (Intel Xeon).", "r²SCAN+rVV10 search for a lower electronic state in our DFT code (108 atoms): 958 s on 16 vCPUs (Intel Xeon).", "screened hybrid single point in our DFT code (108 atoms): 36 s on one H200.", "screened hybrid single point with a search for a lower electronic state in our DFT code (108 atoms): 60 s on one H100.", "rev-vdW-DF2 single point in our DFT code (108 atoms): 42 s on 16 vCPUs (AMD EPYC).", "rev-vdW-DF2 relaxation with a search for a lower electronic state in our DFT code (108 atoms): 256 s on 16 vCPUs (Intel Xeon).", "r²SCAN+rVV10 spin–orbit single point in our DFT code (108 atoms): 15 s on one H200.", "r²SCAN+rVV10 spin–orbit single point with a search for a lower electronic state in our DFT code (108 atoms): 29 s on one H100."]}